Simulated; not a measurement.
{"formula": "La2Pd12Sb7", "space_group": "P-3", "property": "plasma frequency and Fermi velocity", "method": {"name": "r²SCAN", "program": "The DFT code and BoltzTraP2 26.3.1", "known_error": "In our tests on 28 metals, its plasma frequencies missed the measured ones by 13% in the median and were mostly too high, most of all in the magnets Fe and FeSn, at 1.7 and 2.6 times the measured."}, "notes": ["BoltzTraP2 interpolated the bands from 1786 irreducible k-points. The sums over the Fermi surface are at 300 K, without spin–orbit coupling. The plasma frequency is Drude's, unscreened. All electrons are taken to have one mean free path λ, which isn't calculated. Correlations that make electrons heavier are left out."], "values": {"plasma_frequency_eV": 2.76, "rms_fermi_velocity_1e5_m_per_s": 4.15, "resistivity_times_mean_free_path_1e-16_ohm_m2": 28.6, "lowest_plasma_frequency_eV": 2.04, "highest_plasma_frequency_eV": 3.81, "resistivity_times_mean_free_path_along_best_axis_1e-16_ohm_m2": 16.1, "resistivity_times_mean_free_path_along_worst_axis_1e-16_ohm_m2": 46.9}, "structure": {"cell": {"a": 10.485, "c": 4.388}, "sites": [["La", "2d", "1/3", "2/3", 0.2646], ["Pd", "6g", 0.0598, 0.4351, 0.7342], ["Pd", "6g", 0.122, 0.2541, 0.2901], ["Sb", "1a", 0, 0, 0], ["Sb", "6g", 0.1069, 0.7048, 0.7735]], "relaxed_in": "r²SCAN", "starting_structure": "a calculated one from the Alexandria database"}, "ground_state": {"method": "r²SCAN", "program": "dft", "energy_above_hull_meV_per_atom": 5, "magnetic_order": "none"}, "notes_on_the_results": {"notes": ["The plasma frequency is 2.04 eV in the ab plane and 3.81 along c, with a root mean square of 2.76. On their own k-mesh, these sums have 0.34 states per eV and atom at the Fermi level.", "The resistivity times λ is 46.9 × 10⁻¹⁶ Ω m² in the ab plane and 16.1 along c, with a harmonic mean of 28.6."]}, "run_times": {"this_property": ["r²SCAN single point with band energies, 12 runs (21 atoms, 144 k-points): from 21 s (bands at 38 k-points) to 2.5 min (bands at 595 k-points) on 16 vCPUs, summing to 16 min.", "BoltzTraP2, band interpolation and Boltzmann transport, 5 runs (21 atoms): from 2 s (8 bands, 38 irreducible k-points) to 14 s (9 bands, 1,786 irreducible k-points) on 4 vCPUs (AMD EPYC), summing to 24 s.", "Together these used 4.2 vCPU-hours."]}}